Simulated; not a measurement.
{"formula": "InWO4", "space_group": "Cmmm", "property": "shifts of the vibrations at Γ with pressure", "method": {"name": "harmonic modes at Γ, from force constants by displacements in r²SCAN+U, in cells with 2% less and more volume, with the shape and atoms relaxed, in the same magnetic order", "program": "The DFT code, with our own scripts for the modes and their slopes", "known_error": "We haven't tested a magnet's slopes against measurement, but in 14 insulators without moments, half of 62 measured slopes, all under 10 cm⁻¹ per GPa, were met within 0.4."}, "notes": ["A Grüneisen parameter is −d ln ν/d ln V, and a slope is that times the frequency over the bulk modulus, both at zero pressure and 0 K.", "In our tests, two codes' Grüneisen parameters differed by up to 0.15 for lines above 170 cm⁻¹, and mostly by up to 0.4 for those from 90 to 150, and none under 90 was compared. For a line near 90 cm⁻¹ that pressure softens fast, they were −5.9 and −4.4.", "Polar modes are taken at their transverse frequencies.", "The values leave out spin–orbit coupling.", "The remaining notes are on the crystal's structure and ground state.", "The gap in r²SCAN+U may be too narrow, but a U on Mo or W can also open a gap in a crystal that is really a metal.", "The magnetic orders were compared without spin–orbit coupling, which is strong on W, and can change which is lowest.", "r²SCAN+U can choose the wrong magnetic order, or give one to a crystal that really has none.", "A U can give moments to a compound with one d electron that really has none, as it does the metal SrVO₃, and VO₂, whose ions really pair."], "caution": "Some of these results are doubtful; see the notes after them.", "structure": {"cell": {"a": 6.641, "b": 6.765, "c": 3.235}, "sites": [["In", "2a", 0, 0, 0], ["W", "2c", 0.5, 0, 0.5], ["O", "4h", 0.2141, 0, 0.5], ["O", "4i", 0, 0.318, 0]], "relaxed_in": "r²SCAN+U (U = 3 eV on W)", "starting_structure": "a calculated one, made by putting other elements into a structure from the Materials Project or the Crystallography Open Database and relaxing it with the learned potential PET-OMat"}, "values": {"highest_mode_slope_cm-1_per_GPa": 5.4, "highest_mode_gruneisen_parameter": 1.36, "least_gruneisen_parameter_of_modes_from_50_cm-1": -5.8, "modes": [{"frequency_cm-1": 92, "symmetry": "B1u", "allowed_in": "infrared", "gruneisen_parameter": 0.7, "slope_cm-1_per_GPa": 0.3, "kinetic_energy_and_motion": "In 46%, W 45%"}, {"frequency_cm-1": 132, "symmetry": "B1g", "allowed_in": "Raman", "gruneisen_parameter": -5.8, "slope_cm-1_per_GPa": -3.7, "kinetic_energy_and_motion": "O 100%"}, {"frequency_cm-1": 187, "symmetry": "B3u", "allowed_in": "infrared", "gruneisen_parameter": 0.69, "slope_cm-1_per_GPa": 0.6, "kinetic_energy_and_motion": "In 50%, O 47%"}, {"frequency_cm-1": 220, "symmetry": "B2u", "allowed_in": "infrared", "gruneisen_parameter": 2.44, "slope_cm-1_per_GPa": 2.6, "kinetic_energy_and_motion": "In 65%, W 19%, O 16%"}, {"frequency_cm-1": 247, "symmetry": "B2u", "allowed_in": "infrared", "gruneisen_parameter": -1.06, "slope_cm-1_per_GPa": -1.2, "kinetic_energy_and_motion": "O 73%, W 24%"}, {"frequency_cm-1": 298, "symmetry": "B3u", "allowed_in": "infrared", "gruneisen_parameter": 0.24, "slope_cm-1_per_GPa": 0.3, "kinetic_energy_and_motion": "W 41%, O 40%, In 19%"}, {"frequency_cm-1": 334, "symmetry": "B1u", "allowed_in": "infrared", "gruneisen_parameter": 2.46, "slope_cm-1_per_GPa": 3.9, "kinetic_energy_and_motion": "O 78%, In 20%; stretches W–O"}, {"frequency_cm-1": 390, "symmetry": "B1g", "allowed_in": "Raman", "gruneisen_parameter": 0.1, "slope_cm-1_per_GPa": 0.2, "kinetic_energy_and_motion": "O 100%"}, {"frequency_cm-1": 423, "symmetry": "B2g", "allowed_in": "Raman", "gruneisen_parameter": 1.5, "slope_cm-1_per_GPa": 3.0, "kinetic_energy_and_motion": "O 100%"}, {"frequency_cm-1": 517, "symmetry": "B1u", "allowed_in": "infrared", "gruneisen_parameter": 1.54, "slope_cm-1_per_GPa": 3.8, "kinetic_energy_and_motion": "O 96%; stretches W–O"}, {"frequency_cm-1": 537, "symmetry": "B3g", "allowed_in": "Raman", "gruneisen_parameter": 1.43, "slope_cm-1_per_GPa": 3.7, "kinetic_energy_and_motion": "O 100%; stretches W–O"}, {"frequency_cm-1": 565, "symmetry": "B3u", "allowed_in": "infrared", "gruneisen_parameter": 2.01, "slope_cm-1_per_GPa": 5.4, "kinetic_energy_and_motion": "O 95%; stretches W–O"}, {"frequency_cm-1": 565, "symmetry": "B2u", "allowed_in": "infrared", "gruneisen_parameter": 2.19, "slope_cm-1_per_GPa": 5.9, "kinetic_energy_and_motion": "O 93%; stretches W–O"}, {"frequency_cm-1": 613, "symmetry": "Ag", "allowed_in": "Raman", "gruneisen_parameter": 1.95, "slope_cm-1_per_GPa": 5.7, "kinetic_energy_and_motion": "O 100%; stretches W–O"}, {"frequency_cm-1": 824, "symmetry": "Ag", "allowed_in": "Raman", "gruneisen_parameter": 1.36, "slope_cm-1_per_GPa": 5.4, "kinetic_energy_and_motion": "O 100%; stretches W–O"}], "bulk_modulus_GPa": 209, "percent_change_of_axes_for_1_percent_of_volume": {"a": 0.33, "b": 0.49, "c": 0.18}}, "ground_state": {"method": "r²SCAN+U", "program": "dft", "energy_above_hull_meV_per_atom": 0, "magnetic_order": "ferromagnetic", "kind_of_order_is_decided_in_this_method": false}, "notes_on_the_results": {"notes": ["Those differ slightly, which adds to the error of any difference between the runs, and can by itself fail a check.", "A separate calculation of its harmonic spectrum, by frozen waves, found no imaginary mode at its own wavevectors.", "The remaining notes are on the crystal's structure and ground state.", "The magnetic order is undecided, since the lowest states are too close to rank with confidence.", "The gap depends on the order: in r²SCAN+U and on the same k-points, another state, with opposed spins and no net moment, has a gap that is 0.12 eV wider.", "A U works against bonds between atoms of Mo or W, and favours moments in their place. In this crystal, atoms of Mo or W have moments, and their polyhedra share edges or faces. Not all such neighbours really bond. But if these do, their moments, their couplings and the gap may be false, and a form with shorter bonds may be more stable. An oxide may also seem much more stable than it is: of 36 with such moments, the U lowered the energy above the hull in 28, and by over 100 meV per atom in 11."]}, "run_times": {"this_property": ["r²SCAN+U relaxation in a fixed cell, 6 runs (6 atoms, 512 k-points, spin-polarised): from 7 s (1 step) to 14 s (4 steps) on 16 vCPUs (AMD EPYC), summing to 69 s.", "r²SCAN+U finite-difference Γ-point phonons with their ground state, 2 runs (6 atoms, 192 k-points, spin-polarised): 23 to 32 s each on 16 vCPUs (AMD EPYC).", "r²SCAN+U finite-difference Γ-point phonons with their ground state (6 atoms, 192 k-points, spin-polarised): 54 s on 16 vCPUs (AMD EPYC).", "Together these used 47 vCPU-minutes."]}}